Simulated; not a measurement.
{"formula": "Sr3Ag4Sn7", "space_group": "C2/m", "property": "plasma frequency and Fermi velocity", "method": {"name": "r²SCAN", "program": "The DFT code and BoltzTraP2 26.3.1", "known_error": "In our tests on 28 metals, its plasma frequencies missed the measured ones by 13% in the median and were mostly too high, most of all in the magnets Fe and FeSn, at 1.7 and 2.6 times the measured."}, "notes": ["BoltzTraP2 interpolated the bands from 3345 irreducible k-points. The sums over the Fermi surface are at 300 K, without spin–orbit coupling. The plasma frequency is Drude's, unscreened. All electrons are taken to have one mean free path λ, which isn't calculated. Correlations that make electrons heavier are left out.", "The remaining notes are on the crystal's structure and ground state.", "r²SCAN puts grey tin, the reference for Sn, about 0.1 eV per atom too far below white tin, the metal (against the real difference in Mehl et al., arXiv:2010.07168). So a metal's formation energy can be about 0.1 eV too high for each Sn atom, as our fit to measured intermetallics also finds, with a wide scatter. That changes its energy above the hull only where elemental Sn is a competing phase."], "values": {"plasma_frequency_eV": 3.67, "rms_fermi_velocity_1e5_m_per_s": 6.43, "resistivity_times_mean_free_path_1e-16_ohm_m2": 25.2, "lowest_plasma_frequency_eV": 2.71, "highest_plasma_frequency_eV": 4.25, "resistivity_times_mean_free_path_along_best_axis_1e-16_ohm_m2": 19.2, "resistivity_times_mean_free_path_along_worst_axis_1e-16_ohm_m2": 41.2}, "structure": {"cell": {"a": 17.436, "b": 4.81, "c": 10.844, "beta": 126.29}, "sites": [["Sr", "2a", 0, 0, 0], ["Sr", "4i", 0.3097, 0, 0.3206], ["Ag", "4i", 0.1436, 0, 0.4182], ["Ag", "4i", 0.3416, 0, 0.9591], ["Sn", "2c", 0, 0, 0.5], ["Sn", "4i", 0.1594, 0, 0.8976], ["Sn", "4i", 0.3388, 0, 0.7036], ["Sn", "4i", 0.4917, 0, 0.2838]], "relaxed_in": "r²SCAN", "starting_structure": "a calculated one from the Alexandria database"}, "ground_state": {"method": "r²SCAN", "program": "dft", "energy_above_hull_meV_per_atom": 35, "magnetic_order": "none"}, "notes_on_the_results": {"notes": ["The plasma frequency is 4.25 eV along b, 3.88 at 24° from [101] and 2.71 at 7° from [10−1], with a root mean square of 3.67. On their own k-mesh, these sums have 0.33 states per eV and atom at the Fermi level.", "The resistivity times λ is 19.2 × 10⁻¹⁶ Ω m² along b, 23.6 at 20° from [101] and 41.2 at 12° from [10−1], with a harmonic mean of 25.2."]}, "run_times": {"this_property": ["r²SCAN single point with band energies, 11 runs (14 atoms, 135 k-points): from 19 s (bands at 64 k-points) to 93 s (bands at 1,231 k-points) on 16 vCPUs (AMD EPYC), summing to 10 min.", "BoltzTraP2, band interpolation and Boltzmann transport, 4 runs (14 atoms, 5 bands): from 4 s (64 irreducible k-points) to 13 s (1,231 irreducible k-points) on 4 vCPUs (AMD EPYC), summing to 28 s.", "BoltzTraP2, band interpolation and Boltzmann transport (14 atoms, 5 bands, 3,345 irreducible k-points): 21 s on 32 vCPUs (AMD EPYC).", "Together these used 3.0 vCPU-hours."]}}